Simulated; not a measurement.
{"formula": "AcMgHgH", "space_group": "P4/nmm", "property": "plasma frequency and Fermi velocity", "method": {"name": "r²SCAN", "program": "The DFT code and BoltzTraP2 26.3.1", "known_error": "In our tests on 28 metals, its plasma frequencies missed the measured ones by 13% in the median and were mostly too high, most of all in the magnets Fe and FeSn, at 1.7 and 2.6 times the measured."}, "notes": ["BoltzTraP2 interpolated the bands from 126 irreducible k-points. The sums over the Fermi surface are at 300 K, without spin–orbit coupling. The plasma frequency is Drude's, unscreened. All electrons are taken to have one mean free path λ, which isn't calculated. Correlations that make electrons heavier are left out."], "structure": {"origin_choice": 2, "cell": {"a": 4.46, "c": 9.102}, "sites": [["Ac", "2c", 0.25, 0.25, 0.3549], ["Mg", "2a", 0.75, 0.25, 0], ["Hg", "2c", 0.25, 0.25, 0.7946], ["H", "2b", 0.75, 0.25, 0.5]], "relaxed_in": "r²SCAN", "starting_structure": "a calculated one from the Alexandria database"}, "values": {"plasma_frequency_eV": 4.63, "rms_fermi_velocity_1e5_m_per_s": 6.19, "resistivity_times_mean_free_path_1e-16_ohm_m2": 14.6, "lowest_plasma_frequency_eV": 2.88, "highest_plasma_frequency_eV": 5.29, "resistivity_times_mean_free_path_along_best_axis_1e-16_ohm_m2": 11.1, "resistivity_times_mean_free_path_along_worst_axis_1e-16_ohm_m2": 39.2}, "ground_state": {"method": "r²SCAN", "program": "dft", "energy_above_hull_meV_per_atom": 0, "magnetic_order": "none"}, "notes_on_the_results": {"notes": ["The plasma frequency is 5.29 eV in the ab plane and 2.88 along c, with a root mean square of 4.63. On their own k-mesh, these sums have 0.48 states per eV and atom at the Fermi level.", "The resistivity times λ is 11.1 × 10⁻¹⁶ Ω m² in the ab plane and 39.2 along c, with a harmonic mean of 14.6."]}, "run_times": {"this_property": ["r²SCAN single point with band energies, 2 runs (8 atoms, 294 k-points): 26 s (bands at 56 k-points) and 34 s (bands at 126 k-points) on 4 vCPUs (Intel Xeon).", "r²SCAN single point with band energies (8 atoms, 294 k-points, bands at 320 k-points): 8 s on 16 vCPUs (AMD EPYC).", "BoltzTraP2, band interpolation and Boltzmann transport, 2 runs (8 atoms, 5 bands): 7 s (56 irreducible k-points) and 8 s (126 irreducible k-points) on 4 vCPUs (AMD EPYC).", "Together these used 7.1 vCPU-minutes."]}}